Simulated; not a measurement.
{"formula": "RbTlCO3", "space_group": "C2/m", "property": "orbital make-up of the electronic states", "method": {"name": "r²SCAN, with Löwdin's projections of the states", "program": "our DFT code", "known_error": "In our tests on 61 crystals, our DFT code and VASP agreed within 0.05 eV on a centre and 1 point on a share nine times in ten, but another choice of orbitals often changes a share by 10 to 60% of itself, and typically moves a centre by 0.1 eV, or by 0.3 for an early metal's d and 0.7 for a metal's p."}, "notes": ["Our DFT code projects the states on free atoms' orbitals, made orthogonal by Löwdin's method, and our own script averages over energy, so counts and shares are approximate.", "A shell's centre is the mean energy of the middle 80% of its filled states, over all its element's atoms, and its marks are the means around their 10% and 90% points. Its count includes its share of the bonds, so a formally empty shell has one too.", "What a shell has below the lowest energy that is counted, as in the 2s bands of N, O and F, is left out, so its count can be short.", "Energies are from the valence-band top, and states are counted down to −12 eV, or −17 for Rb 4p and Tl 6s. A shell may have gaps between its marks, so its centre is a mean and needn't be a level. Weight in a distant band can pull a mark far out, and the centre too.", "The shares of the highest filled and the lowest empty state are means over any states that are degenerate with them. Those within 0.3 eV can differ, since a flatter band nearby can outweigh that state.", "The rest of the states lies in shells that aren't named, such as most elements' outer s, or in no orbital, as between the atoms. Most metals' empty p shells aren't projected on, so their neighbours' counts and shares take in part of that weight.", "These states are calculated without spin–orbit coupling, which would split Rb 4p and Tl 6p.", "The remaining notes are on the crystal's structure and ground state.", "The gap in r²SCAN is typically 20 to 30% too narrow, by our tests."], "structure": {"cell": {"a": 13.593, "b": 5.271, "c": 8.545, "beta": 129.35}, "sites": [["Rb", "4i", 0.09, 0, 0.4027], ["Tl", "4i", 0.3392, 0, 0.9438], ["C", "4i", 0.3354, 0, 0.2926], ["O", "4i", 0.2959, 0, 0.3929], ["O", "8j", 0.1446, 0.2885, 0.7626]], "relaxed_in": "r²SCAN", "starting_structure": "a calculated one, made by putting other elements into a structure from the Materials Project or the Crystallography Open Database and relaxing it with the learned potential PET-OMat"}, "values": {"filled_shells": {"Rb 4p": {"electrons_per_atom": 6.0, "centre_eV": -9.53, "lower_mark_eV": -9.8, "upper_mark_eV": -9.1}, "Tl 6s": {"electrons_per_atom": 1.8, "centre_eV": -3.21, "lower_mark_eV": -6.0, "upper_mark_eV": -0.3}, "Tl 6p": {"electrons_per_atom": 0.7, "centre_eV": -2.67, "lower_mark_eV": -7.9, "upper_mark_eV": -0.5}, "C 2p": {"electrons_per_atom": 1.4, "centre_eV": -5.81, "lower_mark_eV": -6.4, "upper_mark_eV": -5.1}, "O 2p": {"electrons_per_atom": 4.8, "centre_eV": -3.0, "lower_mark_eV": -6.9, "upper_mark_eV": -0.4}}, "shares_within_0.3_eV_of_the_valence_band_top_percent": {"O 2p": 84, "Tl 6s": 11, "Tl 6p": 3, "the rest": 2}, "shares_within_0.3_eV_of_the_conduction_band_bottom_percent": {"Tl 6p": 72, "O 2p": 5, "C 2p": 1, "Tl 6s": 1, "the rest": 22}, "shares_of_the_highest_filled_state_percent": {"O 2p": 60, "Tl 6s": 33, "Tl 6p": 5, "the rest": 1}, "shares_of_the_lowest_empty_state_percent": {"Tl 6p": 75, "O 2p": 4, "C 2p": 1, "the rest": 20}}, "ground_state": {"method": "r²SCAN", "program": "our DFT code", "energy_above_hull_meV_per_atom": 4, "magnetic_order": "none"}, "notes_on_the_results": {"notes": ["The highest energy at which Rb 4p holds most of the states is −9.27 eV, and the next band begins 0.95 eV above that."]}, "run_times": {"this_property": ["Our DFT code, r²SCAN single point with density of states (12 atoms, 6×6×6 k-mesh, 13×13×13 k-mesh for the density of states): 34 s on 16 vCPUs (AMD EPYC)."]}}